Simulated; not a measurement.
{"series": "AlN with 4 Zn on cation sites and 4 X on cation sites, in a cell of 48 formula units, as a film at -1% strain", "what_changes": "the element X", "about": "These values are gathered from the members' own records, and the series may have further members that aren't given here. A pair of members is compared in the methods that have both. The methods disagree on it if two put it in opposite orders, each by more than any stated margin, and it's otherwise too close to tell if one is within that margin. Signs are counted likewise. A percentage is null where the mean size is within the margin. Agreement between methods doesn't show that they're right.", "quantities": [{"quantity": "the wurtzite phase's gap, in eV", "methods_and_checks": ["DFT, from structures that the learned potential PET-MAD proposed. Each semilocal functional has its own relaxations, and any other method is a single point on those of r²SCAN+rVV10. A film is a bulk cell, strained from its own composition's stress-free wurtzite phase. The gap counts a defect's level. The nearest checks against measurements follow. The HSE06 gap, against AlScN, AlBN, AlYN and ZnMgO films: 12% off on 13 values (mark 10%); the changes are 39% off; 7 of 8 go the right way. This missed our marks."], "members": [{"member": "Ti", "r²SCAN+rVV10": 2.05, "r²SCAN": 2.06, "PBEsol": 1.8, "LDA": 1.78, "HSE06": 3.01}, {"member": "Zr", "r²SCAN+rVV10": 2.73, "r²SCAN": 2.75, "PBEsol": 2.37, "LDA": 2.35, "HSE06": 3.55}, {"member": "Hf", "r²SCAN+rVV10": 2.92, "r²SCAN": 2.95, "PBEsol": 2.52, "LDA": 2.5, "HSE06": 3.74}, {"member": "Si", "r²SCAN+rVV10": 3.96, "r²SCAN": 3.97, "PBEsol": 3.29, "LDA": 3.54, "HSE06": 4.81}], "agreement": {"margin": 0.03, "all methods": {"on_each_member's_sign": {"agree": 4, "disagree": 0}, "on_each_pair's_order": {"agree": 6, "disagree": 0}}, "r²SCAN against r²SCAN+rVV10": {"on_each_member's_sign": {"agree": 4, "disagree": 0}, "on_each_pair's_order": {"agree": 6, "disagree": 0}, "mean_difference": 0.0175, "mean_absolute_difference_as_percent_of_the_mean_size": 0.6, "mean_absolute_difference_in_changes_between_members_as_percent_of_their_mean_size": 1.2}, "PBEsol against r²SCAN+rVV10": {"on_each_member's_sign": {"agree": 4, "disagree": 0}, "on_each_pair's_order": {"agree": 6, "disagree": 0}, "mean_difference": -0.42, "mean_absolute_difference_as_percent_of_the_mean_size": 14.4, "mean_absolute_difference_in_changes_between_members_as_percent_of_their_mean_size": 22.0}, "LDA against r²SCAN+rVV10": {"on_each_member's_sign": {"agree": 4, "disagree": 0}, "on_each_pair's_order": {"agree": 6, "disagree": 0}, "mean_difference": -0.372, "mean_absolute_difference_as_percent_of_the_mean_size": 12.8, "mean_absolute_difference_in_changes_between_members_as_percent_of_their_mean_size": 8.3}, "HSE06 against r²SCAN+rVV10": {"on_each_member's_sign": {"agree": 4, "disagree": 0}, "on_each_pair's_order": {"agree": 6, "disagree": 0}, "mean_difference": 0.862, "mean_absolute_difference_as_percent_of_the_mean_size": 29.6, "mean_absolute_difference_in_changes_between_members_as_percent_of_their_mean_size": 7.6}}}, {"quantity": "the barrier to uniform reversal by the layered hexagonal structure, in meV per formula unit", "methods_and_checks": ["DFT, from structures that the learned potential PET-MAD proposed. Each semilocal functional has its own relaxations, and any other method is a single point on those of r²SCAN+rVV10. A film is a bulk cell, strained from its own composition's stress-free wurtzite phase. A barrier is its top over the starting state, so it leaves out the larger climb from any lower structure on the way. Barriers have no measured values. The nearest checks against measurements follow, for r²SCAN+rVV10. The steepest slope of a uniform reversal's energy against its polarisation, in stress-free cells, against alloy films' coercive fields: 4.0 times as large on 9 values (mark 50%). This missed our marks. In clamped AlScN it's 6 times. Films switch by nuclei and moving walls. That slope's relative changes, against those of coercive fields: the changes are 39% off; 12 of 14 go the right way. This met our marks."], "members": [{"member": "Ti", "r²SCAN+rVV10": 430.4, "r²SCAN": 434.6, "PBEsol": 391.4, "LDA": 400.3, "HSE06": 427.6}, {"member": "Zr", "r²SCAN+rVV10": 428.9, "r²SCAN": 431.2, "PBEsol": 391.3, "LDA": 402.1, "HSE06": 423.2}, {"member": "Hf", "r²SCAN+rVV10": 430.8, "r²SCAN": 433.4, "PBEsol": 394.0, "LDA": 404.9, "HSE06": 429.5}, {"member": "Si", "r²SCAN+rVV10": 532.0, "r²SCAN": 534.1, "PBEsol": 490.4, "LDA": 503.3, "HSE06": 529.9}], "agreement": {"margin": 2.0, "all methods": {"on_each_member's_sign": {"agree": 4, "disagree": 0}, "on_each_pair's_order": {"agree": 3, "disagree": 0, "too_close_to_tell": 3}}, "r²SCAN against r²SCAN+rVV10": {"on_each_member's_sign": {"agree": 4, "disagree": 0}, "on_each_pair's_order": {"agree": 3, "disagree": 0, "too_close_to_tell": 3}, "mean_difference": 2.8, "mean_absolute_difference_as_percent_of_the_mean_size": 0.6, "mean_absolute_difference_in_changes_between_members_as_percent_of_their_mean_size": 2.1}, "PBEsol against r²SCAN+rVV10": {"on_each_member's_sign": {"agree": 4, "disagree": 0}, "on_each_pair's_order": {"agree": 3, "disagree": 0, "too_close_to_tell": 3}, "mean_difference": -38.8, "mean_absolute_difference_as_percent_of_the_mean_size": 8.5, "mean_absolute_difference_in_changes_between_members_as_percent_of_their_mean_size": 5.1}, "LDA against r²SCAN+rVV10": {"on_each_member's_sign": {"agree": 4, "disagree": 0}, "on_each_pair's_order": {"agree": 3, "disagree": 0, "too_close_to_tell": 3}, "mean_difference": -27.9, "mean_absolute_difference_as_percent_of_the_mean_size": 6.1, "mean_absolute_difference_in_changes_between_members_as_percent_of_their_mean_size": 4.7}, "HSE06 against r²SCAN+rVV10": {"on_each_member's_sign": {"agree": 4, "disagree": 0}, "on_each_pair's_order": {"agree": 3, "disagree": 0, "too_close_to_tell": 3}, "mean_difference": -2.97, "mean_absolute_difference_as_percent_of_the_mean_size": 0.7, "mean_absolute_difference_in_changes_between_members_as_percent_of_their_mean_size": 4.5}}}, {"quantity": "the barrier on the lowest free path found, in meV per formula unit", "methods_and_checks": ["DFT, from structures that the learned potential PET-MAD proposed. Each semilocal functional has its own relaxations, and any other method is a single point on those of r²SCAN+rVV10. A film is a bulk cell, strained from its own composition's stress-free wurtzite phase. A barrier is its top over the starting state, so it leaves out the larger climb from any lower structure on the way. On a free path the rows of atoms needn't reverse in step, so its barrier depends on the cell's size. The main method is r²SCAN+rVV10. The other methods have only the saddle that is highest in the main one. Barriers have no measured values. The nearest checks against measurements follow, for r²SCAN+rVV10. The steepest slope of a uniform reversal's energy against its polarisation, in stress-free cells, against alloy films' coercive fields: 4.0 times as large on 9 values (mark 50%). This missed our marks. In clamped AlScN it's 6 times. Films switch by nuclei and moving walls. That slope's relative changes, against those of coercive fields: the changes are 39% off; 12 of 14 go the right way. This met our marks."], "members": [{"member": "Ti", "r²SCAN+rVV10": 87.7, "r²SCAN": 83.4, "PBEsol": 86.1, "LDA": 90.3, "HSE06": 83.8}, {"member": "Zr", "r²SCAN+rVV10": 87.3, "r²SCAN": 83.3, "PBEsol": 85.0, "LDA": 88.8, "HSE06": 83.1}, {"member": "Hf", "r²SCAN+rVV10": 90.1, "r²SCAN": 85.9, "PBEsol": 87.4, "LDA": 91.3, "HSE06": 85.9}, {"member": "Si", "r²SCAN+rVV10": 94.2, "r²SCAN": 90.1, "PBEsol": 91.1, "LDA": 95.2, "HSE06": 90.4}], "agreement": {"margin": 2.0, "all methods": {"on_each_member's_sign": {"agree": 4, "disagree": 0}, "on_each_pair's_order": {"agree": 4, "disagree": 0, "too_close_to_tell": 2}}, "r²SCAN against r²SCAN+rVV10": {"on_each_member's_sign": {"agree": 4, "disagree": 0}, "on_each_pair's_order": {"agree": 5, "disagree": 0, "too_close_to_tell": 1}, "mean_difference": -4.15, "mean_absolute_difference_as_percent_of_the_mean_size": 4.6, "mean_absolute_difference_in_changes_between_members_as_percent_of_their_mean_size": 4.3}, "PBEsol against r²SCAN+rVV10": {"on_each_member's_sign": {"agree": 4, "disagree": 0}, "on_each_pair's_order": {"agree": 4, "disagree": 0, "too_close_to_tell": 2}, "mean_difference": -2.43, "mean_absolute_difference_as_percent_of_the_mean_size": 2.7, "mean_absolute_difference_in_changes_between_members_as_percent_of_their_mean_size": 21.2}, "LDA against r²SCAN+rVV10": {"on_each_member's_sign": {"agree": 4, "disagree": 0}, "on_each_pair's_order": {"agree": 4, "disagree": 0, "too_close_to_tell": 2}, "mean_difference": 1.57, "mean_absolute_difference_as_percent_of_the_mean_size": 1.8, "mean_absolute_difference_in_changes_between_members_as_percent_of_their_mean_size": 22.1}, "HSE06 against r²SCAN+rVV10": {"on_each_member's_sign": {"agree": 4, "disagree": 0}, "on_each_pair's_order": {"agree": 5, "disagree": 0, "too_close_to_tell": 1}, "mean_difference": -4.02, "mean_absolute_difference_as_percent_of_the_mean_size": 4.5, "mean_absolute_difference_in_changes_between_members_as_percent_of_their_mean_size": 6.5}}}, {"quantity": "the polarisation that reverses by the layered hexagonal structure, in μC/cm²", "methods_and_checks": ["DFT, from structures that the learned potential PET-MAD proposed. Each semilocal functional has its own relaxations, and any other method is a single point on those of r²SCAN+rVV10. A film is a bulk cell, strained from its own composition's stress-free wurtzite phase. The nearest checks against measurements follow, for r²SCAN+rVV10. The polarisation, against the remanent one of AlScN, AlBN, AlYN, AlGdN, GaScN and ZnMgO films: 7% off on 15 values (mark 10%); the changes are 37% off; 6 of 6 go the right way. This met our marks."], "members": [{"member": "Ti", "r²SCAN+rVV10": 135.6, "r²SCAN": 135.4, "PBEsol": 134.8, "LDA": 136.9}, {"member": "Zr", "r²SCAN+rVV10": 130.4, "r²SCAN": 130.2, "PBEsol": 129.5, "LDA": 131.4}, {"member": "Hf", "r²SCAN+rVV10": 131.0, "r²SCAN": 130.8, "PBEsol": 130.1, "LDA": 132.2}, {"member": "Si", "r²SCAN+rVV10": 141.2, "r²SCAN": 140.8, "PBEsol": 140.4, "LDA": 142.7}], "agreement": {"margin": 0.3, "all methods": {"on_each_member's_sign": {"agree": 4, "disagree": 0}, "on_each_pair's_order": {"agree": 6, "disagree": 0}}, "r²SCAN against r²SCAN+rVV10": {"on_each_member's_sign": {"agree": 4, "disagree": 0}, "on_each_pair's_order": {"agree": 6, "disagree": 0}, "mean_difference": -0.25, "mean_absolute_difference_as_percent_of_the_mean_size": 0.2, "mean_absolute_difference_in_changes_between_members_as_percent_of_their_mean_size": 1.6}, "PBEsol against r²SCAN+rVV10": {"on_each_member's_sign": {"agree": 4, "disagree": 0}, "on_each_pair's_order": {"agree": 6, "disagree": 0}, "mean_difference": -0.85, "mean_absolute_difference_as_percent_of_the_mean_size": 0.6, "mean_absolute_difference_in_changes_between_members_as_percent_of_their_mean_size": 1.1}, "LDA against r²SCAN+rVV10": {"on_each_member's_sign": {"agree": 4, "disagree": 0}, "on_each_pair's_order": {"agree": 6, "disagree": 0}, "mean_difference": 1.25, "mean_absolute_difference_as_percent_of_the_mean_size": 0.9, "mean_absolute_difference_in_changes_between_members_as_percent_of_their_mean_size": 4.3}}}]}